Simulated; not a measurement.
{"material": "amorphous In₃₁Si₂₇Zn₂₃Sn₁₉ oxide", "family": "amorphous oxide semiconductors", "design": {"base": "In", "second": "Zn", "second_percent": 23, "third": "Sn", "third_percent": 19, "fourth": "Si", "fourth_percent": 27}, "nominal_atomic_percent": {"In": 11.85, "O": 61.76, "Si": 10.33, "Sn": 7.27, "Zn": 8.8}, "method": "One cell of this glass, which learned potentials quenched from the melt and DFT then relaxed. One cell's values scatter about the glass's. Springs kept the hot anions from pairing. So fast a quench leaves more disorder than a real glass has, and the composition may really crystallise or unmix. VASP then calculated the cells in r²SCAN+rVV10 at one k-point, without spin. A cell counts as relaxed if no force is over 0.15 eV/Å. A learned potential proposes how the ions follow a strain or a field, and directions in which it slides are pinned. That can leave one cell's modulus a fifth too high. The moduli are Voigt's averages, an upper bound. Neighbours are counted within 1.32 times the cation's usual distance to its three nearest anions, and their means are over the cations. The mean bond length averages each kind of bond's median. The formation energy is from the elements' crystals and molecules, whose runs had their own cutoff and k-meshes, with no correction. The electrons' responses are plain r²SCAN's. ε∞ is from our DFT code, by perturbation theory on a 3×3×3 mesh, with the cells as VASP had relaxed them. The ions' part of κ is VASP's, with Born charges from a finite field at one k-point. The spectrum is VASP's, of independent electrons on a 3×3×3 mesh, with the empty bands raised by HSE06's shift. Tauc's line is fitted where α is 30,000 to 200,000 per cm, and no gap is given where it ends well below the cells' lowest transitions. The index is at 633 nm, from our DFT code's ε∞, with that spectrum's dispersion.", "check_against_measurements": {"summary": "Against measurements on dense films and bulk glasses of oxides and oxynitrides, this method's mean error, and its root-mean-square error in a change, were: density 1% low and 5% (45 cases); Young's modulus 18% low and 21% (29 cases); index 1% high and 3% (34 cases); dielectric constant κ 3% low and 37% (76 cases); Tauc gap 13% low and 23% (31 cases, and 1 with no value). Over amorphous materials of all sorts, they were 1% high and 2% for 50 bond lengths, and 1% high and 13% for 53 coordination numbers. No formation energy or thermal conductivity was compared. Those cases had ε∞ from VASP's finite field at one k-point, so the index and κ with our DFT code's ε∞ haven't been compared with measurements.", "properties": {"density": {"bar": "met", "least_change_taken_as_resolved": "12%"}, "Young's modulus": {"bar": "missed, with an error in a change of 21% (23% among films), against a bar of 11% and 64% for predicting no change", "least_change_taken_as_resolved": "26%"}, "refractive index": {"bar": "missed, with an error in a change of 4.1% among films, against a bar of 3.5% and 19% for predicting no change", "least_change_taken_as_resolved": "7%"}, "dielectric constant κ": {"bar": "missed, with an error in a change of 37% (45% among films), against a bar of 15% and 90% for predicting no change", "least_change_taken_as_resolved": "57%"}, "mean bond length": {"bar": "missed, with an error in a change of 2.7% among films, against a bar of 2% and 22% for predicting no change", "least_change_taken_as_resolved": "4%"}, "mean coordination number": {"bar": "missed, with an error in a change of 13% (15% among films), against a bar of 10% and 69% for predicting no change", "least_change_taken_as_resolved": "17%"}}}, "atoms_in_the_cell": {"In": 12, "O": 63, "Si": 11, "Sn": 7, "Zn": 9}, "density_g_per_cm3": 5.128, "youngs_modulus_gpa": 76.666, "mean_coordination": 4.667, "mean_bond_length_angstrom": 1.967, "formation_energy_ev_per_atom": -2.065, "static_dielectric_constant": 10.909, "refractive_index": 1.913, "tauc_gap_ev": 2.834, "bulk_modulus_gpa": 67.166, "shear_modulus_gpa": 29.267, "electronic_dielectric_constant": 3.529, "hse06_gap_between_levels_at_gamma_ev": 2.787, "failures": [], "structure_from_the_learned_potential": {"cubic_cell_side_angstrom": 11.045, "positions_angstrom": {"In": [[8.637, 3.151, 6.34], [8.13, 11.006, 0.257], [7.115, 7.949, 4.354], [8.592, 4.525, 9.495], [7.913, 0.003, 3.917], [10.483, 8.584, 3.822], [10.8, 1.556, 10.46], [3.637, 1.443, 7.325], [0.529, 0.113, 5.561], [5.946, 8.03, 0.666], [6.841, 5.17, 2.125], [10.629, 3.965, 1.504]], "O": [[8.535, 9.521, 7.914], [2.251, 2.765, 8.034], [10.976, 6.89, 7.104], [7.77, 6.924, 0.972], [0.975, 4.867, 9.196], [8.087, 8.986, 2.642], [5.909, 7.041, 2.729], [3.37, 0.134, 3.997], [5.408, 2.709, 8.298], [4.12, 2.251, 5.438], [9.097, 7.415, 4.758], [8.677, 4.369, 2.287], [6.57, 4.799, 9.626], [9.598, 3.269, 10.78], [1.859, 5.352, 6.116], [1.91, 11.028, 7.185], [6.341, 9.897, 0.013], [0.863, 5.446, 0.66], [2.478, 9.156, 8.855], [10.079, 10.772, 3.768], [6.926, 6.666, 6.032], [6.619, 1.249, 10.152], [1.212, 0.003, 2.606], [10.994, 9.718, 8.539], [6.732, 4.049, 5.745], [1.191, 2.786, 0.311], [3.483, 9.867, 0.488], [10.21, 0.31, 0.989], [4.452, 10.619, 6.25], [7.812, 0.898, 2.053], [5.137, 4.555, 1.096], [3.252, 6.686, 1.823], [8.112, 1.958, 4.748], [3.174, 2.643, 2.949], [1.406, 0.494, 9.761], [6.058, 8.915, 7.815], [1.57, 1.786, 4.902], [0.626, 9.088, 5.411], [9.883, 6.253, 9.988], [3.93, 2.148, 10.85], [5.9, 0.439, 4.245], [7.391, 9.72, 5.576], [9.994, 0.503, 6.849], [4.837, 0.709, 1.67], [3.891, 4.605, 9.636], [3.429, 7.903, 6.513], [1.032, 7.523, 10.214], [10.537, 2.173, 2.837], [5.105, 5.225, 7.419], [6.207, 3.205, 2.971], [0.482, 4.761, 3.201], [9.031, 9.011, 0.096], [4.49, 7.443, 10.417], [9.234, 4.972, 7.505], [9.288, 0.447, 9.466], [8.034, 2.672, 8.297], [10.698, 3.343, 6.103], [4.801, 5.686, 4.797], [10.314, 7.665, 2.003], [4.923, 8.947, 4.144], [2.074, 7.348, 4.029], [6.847, 0.489, 7.529], [4.323, 0.026, 8.8]], "Si": [[10.796, 0.603, 2.473], [6.761, 1.73, 8.61], [7.123, 9.937, 7.178], [5.286, 4.368, 8.769], [8.846, 8.088, 1.44], [4.72, 10.493, 4.654], [3.07, 1.768, 4.285], [0.432, 6.017, 10.28], [9.673, 10.66, 8.131], [5.87, 5.417, 5.998], [1.475, 10.424, 8.632]], "Sn": [[0.344, 4.839, 7.246], [4.816, 0.186, 10.754], [4.736, 2.692, 1.69], [1.61, 7.351, 6.022], [2.448, 3.188, 9.91], [4.032, 7.101, 3.639], [4.138, 9.269, 7.718]], "Zn": [[9.02, 6.667, 6.492], [2.743, 8.329, 10.69], [4.029, 5.796, 0.209], [8.245, 2.602, 2.812], [6.048, 2.442, 4.769], [2.93, 10.936, 1.944], [10.284, 8.308, 9.867], [1.459, 6.16, 2.443], [0.488, 3.341, 4.357]]}}, "structure_relaxed_by_dft": {"cubic_cell_side_angstrom": 11.003, "positions_angstrom": {"In": [[8.607, 3.116, 6.321], [8.103, 10.935, 0.267], [7.122, 7.899, 4.302], [8.541, 4.518, 9.471], [7.867, 0.001, 3.896], [10.498, 8.561, 3.78], [10.75, 1.54, 10.44], [3.638, 1.416, 7.305], [0.513, 0.144, 5.534], [5.909, 7.969, 0.632], [6.802, 5.135, 2.057], [10.612, 3.947, 1.501]], "O": [[8.531, 9.473, 7.858], [2.234, 2.743, 7.984], [10.949, 6.889, 7.145], [7.74, 6.866, 0.922], [0.955, 4.812, 9.158], [8.069, 8.936, 2.588], [5.887, 7.015, 2.686], [3.341, 0.144, 4.038], [5.38, 2.69, 8.268], [4.118, 2.262, 5.438], [9.111, 7.391, 4.721], [8.657, 4.38, 2.256], [6.515, 4.754, 9.648], [9.583, 3.266, 10.733], [1.813, 5.331, 6.047], [1.905, 0.001, 7.143], [6.313, 9.842, 0.029], [0.943, 5.394, 0.639], [2.455, 9.121, 8.83], [10.018, 10.728, 3.772], [6.906, 6.658, 5.992], [6.596, 1.243, 10.139], [1.196, 10.924, 2.652], [10.958, 9.712, 8.497], [6.72, 4.042, 5.713], [1.2, 2.747, 0.347], [3.466, 9.813, 0.518], [10.19, 0.268, 0.995], [4.455, 10.534, 6.268], [7.793, 0.899, 2.037], [5.014, 4.586, 1.126], [3.208, 6.802, 1.761], [8.089, 1.952, 4.714], [3.146, 2.654, 2.952], [1.417, 0.525, 9.721], [6.073, 8.849, 7.825], [1.557, 1.815, 4.898], [0.624, 9.072, 5.415], [9.839, 6.203, 9.984], [3.929, 2.141, 10.799], [5.87, 0.443, 4.245], [7.351, 9.665, 5.541], [9.938, 0.554, 6.823], [4.797, 0.708, 1.697], [3.836, 4.581, 9.576], [3.433, 7.84, 6.523], [1.022, 7.482, 10.159], [10.531, 2.162, 2.826], [5.107, 5.217, 7.397], [6.188, 3.198, 2.926], [0.462, 4.806, 3.19], [9.007, 8.95, 0.045], [4.475, 7.43, 10.281], [9.18, 4.963, 7.477], [9.234, 0.449, 9.438], [8.003, 2.673, 8.282], [10.66, 3.32, 6.095], [4.773, 5.669, 4.76], [10.304, 7.618, 1.964], [4.896, 8.914, 4.115], [2.062, 7.341, 4.023], [6.832, 0.476, 7.51], [4.315, 0.004, 8.796]], "Si": [[10.76, 0.582, 2.481], [6.736, 1.718, 8.594], [7.104, 9.882, 7.147], [5.25, 4.346, 8.744], [8.827, 8.027, 1.39], [4.7, 10.444, 4.666], [3.057, 1.785, 4.295], [0.438, 5.973, 10.241], [9.633, 10.643, 8.094], [5.849, 5.405, 5.963], [1.482, 10.404, 8.593]], "Sn": [[0.331, 4.823, 7.223], [4.795, 0.175, 10.743], [4.689, 2.696, 1.679], [1.604, 7.34, 6.023], [2.42, 3.139, 9.867], [4.015, 7.093, 3.598], [4.153, 9.18, 7.756]], "Zn": [[8.991, 6.649, 6.458], [2.708, 8.284, 10.688], [3.934, 5.802, 0.161], [8.235, 2.606, 2.789], [6.029, 2.449, 4.739], [2.93, 10.852, 2.001], [10.234, 8.252, 9.741], [1.421, 6.214, 2.405], [0.528, 3.402, 4.363]]}}, "run_times": ["r²SCAN response to a field in our DFT code, 4 runs (99 to 102 atoms): 27 to 30 s each on one H100."]}